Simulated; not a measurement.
{"formula": "Fe3Si", "space_group": "Pm-3m", "property": "plasma frequency and Fermi velocity", "method": {"name": "r²SCAN", "program": "The DFT code and BoltzTraP2 26.3.1", "known_error": "In our tests on 28 metals, its plasma frequencies missed the measured ones by 13% in the median and were mostly too high, most of all in the magnets Fe and FeSn, at 1.7 and 2.6 times the measured."}, "notes": ["BoltzTraP2 interpolated the bands from 168 irreducible k-points. The sums over the Fermi surface are at 300 K, without spin–orbit coupling. The plasma frequency is Drude's, unscreened. All electrons are taken to have one mean free path λ, which isn't calculated. Correlations that make electrons heavier are left out.", "These are the figures of the magnetic order that is given, and can change much with that order.", "The remaining notes are on the crystal's structure and ground state.", "r²SCAN puts the magnetic metals Cr, Fe and Co too low in energy beside many of their compounds, so one that has been made can seem unstable, most of all where that element is among its competing phases.", "r²SCAN can give a metal moments that are too large, or that the real one lacks, and can choose the wrong order."], "caution": "The crystal's structure or ground state is in some doubt; see the notes after the results.", "structure": {"cell": {"a": 3.597}, "sites": [["Fe", "3c", 0, 0.5, 0.5], ["Si", "1a", 0, 0, 0]], "relaxed_in": "r²SCAN", "starting_structure": "a calculated one from the Alexandria database"}, "values": {"plasma_frequency_eV": 5.58, "rms_fermi_velocity_1e5_m_per_s": 5.34, "resistivity_times_mean_free_path_1e-16_ohm_m2": 9.23, "spin_polarisation_of_current_percent": 60}, "ground_state": {"method": "r²SCAN", "program": "dft", "energy_above_hull_meV_per_atom": 14, "magnetic_order": "ferromagnetic"}, "notes_on_the_results": {"notes": ["The mean plasma frequency is 4.99 eV for the majority spin and 2.49 eV for the minority spin, which add in squares. In these sums the two spins have 0.23 and 0.26 states per eV and atom, with root-mean-square velocities of 6.94 and 3.28 × 10⁵ m/s. With one relaxation time, the current's spin polarisation is 60%, in favour of the majority spin.", "The remaining notes are on the crystal's structure and ground state.", "The crystal's relaxation moved far from the starting structure.", "The crystal's relaxation began in space group P4/mmm with 4 atoms in the primitive cell, and ended within 0.03 Å of the higher symmetry of space group Pm-3m.", "The crystal lies 14 meV per atom above another structure of this formula, one from our own calculations in space group Pm-3n."]}, "run_times": {"this_property": ["r²SCAN single point with band energies, 3 runs (4 atoms, 4,394 k-points, spin-polarised): from 13 s (bands at 70 k-points) to 24 s (bands at 320 k-points) on 4 vCPUs (AMD EPYC), summing to 52 s.", "BoltzTraP2, band interpolation and Boltzmann transport, 2 runs (4 atoms, 6 bands): 19 s (70 irreducible k-points) and 20 s (168 irreducible k-points) on 4 vCPUs (AMD EPYC).", "Together these used 6.1 vCPU-minutes."]}}